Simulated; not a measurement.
{"formula": "C5H8LiNO4", "space_group": "P1", "property": "Seebeck coefficient against doping and temperature", "of": {"carriers": "holes"}, "method": {"name": "Boltzmann equation at a constant relaxation time, on HSE06's bands with spin–orbit coupling, as our own script fitted them to its levels and r²SCAN's", "program": "The DFT code and BoltzTraP2 26.3.1", "known_error": "In our only tests with gaps over 1 eV in r²SCAN, on three oxides and TiCoSb, whose gaps reach 2.2 eV, it fell short of all 14 measured coefficients, typically by a third."}, "notes": ["BoltzTraP2 interpolated the bands from 179 k-points that symmetry leaves distinct, and misses further points near the edges by about 1 meV.", "Each mass is that of one parabolic band with as many holes and the same conductivity or Seebeck coefficient.", "While one sign of carrier conducts, the coefficient depends on how the relaxation time changes with energy, and not on its length. The second set of values has scattering in proportion to the density of states, which in doped crystals missed measurements by more, nearly always falling short, and sometimes had the wrong sign.", "The highest power factor is sought among the dopings of 10¹⁷ to 10²¹ per cm³ that give the coefficient the carriers' own sign, and leave the Fermi level within 0.5 eV of the gap.", "Doping only moves the Fermi level in the static crystal's bands, which is crude at 10²¹ per cm³. Phonon drag and polarons are left out, and whether the crystal can be so doped or so heated isn't calculated.", "The remaining notes are on the crystal's structure and ground state.", "The gap in r²SCAN+rVV10 is typically 20 to 30% too narrow, by our tests."], "caution": "Some of these results are doubtful; see the notes after them.", "values": {"net_doping_per_cm3": [1e+18, 1e+19, 1e+20, 1e+21], "seebeck_coefficient_microvolt_per_K": {"300 K": [738, 539, 341, 138], "600 K": [769, 570, 371, 167], "900 K": [794, 596, 397, 196]}, "seebeck_coefficient_with_scattering_by_density_of_states_microvolt_per_K": {"300 K": [700, 502, 308, 129], "600 K": [756, 558, 359, 157], "900 K": [782, 584, 385, 183]}, "seebeck_coefficient_by_axis_microvolt_per_K": {"best conducting": {"300 K": [745, 546, 347, 143], "600 K": [768, 570, 370, 165], "900 K": [789, 590, 391, 188]}, "second": {"300 K": [708, 510, 312, 113], "600 K": [770, 572, 374, 178], "900 K": [818, 620, 422, 227]}, "third": {"300 K": [687, 488, 292, 112], "600 K": [790, 592, 395, 209], "900 K": [854, 655, 458, 266]}}, "conductivity_over_relaxation_time_1e18_per_ohm_m_s": {"300 K": [0.0059, 0.059, 0.59, 5.3], "600 K": [0.0038, 0.038, 0.38, 3.4], "900 K": [0.0025, 0.025, 0.25, 2.2]}, "conductivity_over_relaxation_time_by_axis_1e18_per_ohm_m_s": {"best conducting": {"300 K": [0.015, 0.15, 1.5, 14], "600 K": [0.0098, 0.098, 0.97, 8.6], "900 K": [0.0064, 0.064, 0.63, 5.6]}, "second": {"300 K": [0.0026, 0.026, 0.26, 2.0], "600 K": [0.0015, 0.015, 0.15, 1.3], "900 K": [0.0011, 0.011, 0.1, 0.95]}, "third": {"300 K": [0.00043, 0.0042, 0.04, 0.27], "600 K": [0.00024, 0.0024, 0.024, 0.21], "900 K": [0.00019, 0.0019, 0.019, 0.18]}}, "fermi_level_below_the_valence_band_top_eV": {"300 K": [-0.16, -0.1, -0.04, 0.03], "600 K": [-0.38, -0.26, -0.14, -0.01], "900 K": [-0.62, -0.44, -0.26, -0.07]}, "conductivity_mass_in_electron_masses": {"300 K": [4.8, 4.8, 4.8, 5.3], "600 K": [7.3, 7.4, 7.4, 8.4], "900 K": [11, 11, 11, 13]}, "seebeck_mass_in_electron_masses": {"300 K": [6.6, 6.6, 6.5, 5.5], "600 K": [4.2, 4.2, 4.2, 3.6], "900 K": [3.4, 3.4, 3.4, 3.1]}, "highest_power_factor_over_relaxation_time_1e10_W_per_m_K2_s": {"300 K": 11, "600 K": 9.8, "900 K": 8.6}, "doping_at_that_power_factor_per_cm3": {"300 K": 6e+20, "600 K": 7e+20, "900 K": 9e+20}, "seebeck_coefficient_at_that_power_factor_microvolt_per_K": {"300 K": 187, "600 K": 199, "900 K": 203}, "gap_of_these_bands_eV": 6.84}, "structure": {"cell": {"a": 5.277, "b": 7.796, "c": 7.805, "alpha": 90.2, "beta": 106.76, "gamma": 95.83}, "sites": [["Li", "1a", 0.0015, 0.0018, -0.0043], ["Li", "1a", 0.2017, 0.5228, 0.4425], ["C", "1a", 0.1138, 0.8773, 0.3643], ["C", "1a", 0.181, 0.3556, 0.0857], ["C", "1a", 0.3327, 0.6692, 0.9114], ["C", "1a", 0.4161, 0.8572, 0.8875], ["C", "1a", 0.4639, 0.394, 0.0715], ["C", "1a", 0.5355, 0.587, 0.0595], ["C", "1a", 0.6825, 0.187, 0.5189], ["C", "1a", 0.7002, 0.3813, 0.5472], ["C", "1a", 0.8687, 0.9321, 0.4096], ["C", "1a", 0.9149, 0.1232, 0.4674], ["O", "1a", 0.0219, 0.2504, 0.971], ["O", "1a", 0.1254, 0.4325, 0.2078], ["O", "1a", 0.1667, 0.9427, 0.2313], ["O", "1a", 0.2351, 0.9592, 0.8536], ["O", "1a", 0.2493, 0.7747, 0.4682], ["O", "1a", 0.515, 0.44, 0.5948], ["O", "1a", 0.6535, 0.9041, 0.8979], ["O", "1a", 0.8899, 0.4762, 0.5181], ["N", "1a", 0.5006, 0.2954, 0.9189], ["N", "1a", 0.8088, 0.8225, 0.5521], ["H", "1a", 0.097, 0.1458, 0.5792], ["H", "1a", 0.1384, 0.6584, 0.9365], ["H", "1a", 0.3057, 0.6045, 0.7816], ["H", "1a", 0.3886, 0.1749, 0.8965], ["H", "1a", 0.4538, 0.3588, 0.7994], ["H", "1a", 0.495, 0.1498, 0.4143], ["H", "1a", 0.545, 0.646, 0.1887], ["H", "1a", 0.6015, 0.3501, 0.1925], ["H", "1a", 0.657, 0.1276, 0.6408], ["H", "1a", 0.6105, 0.8208, 0.5472], ["H", "1a", 0.7019, 0.2755, 0.9452], ["H", "1a", 0.734, 0.6094, 0.0418], ["H", "1a", 0.6957, 0.9113, 0.2912], ["H", "1a", 0.8421, 0.694, 0.5361], ["H", "1a", 0.9329, 0.8665, 0.676], ["H", "1a", 0.9511, 0.1958, 0.3558]], "relaxed_in": "r²SCAN+rVV10", "starting_structure": "a measured one from the Crystallography Open Database"}, "ground_state": {"method": "r²SCAN+rVV10", "program": "dft", "energy_above_hull_meV_per_atom": 85, "magnetic_order": "none"}, "notes_on_the_results": {"notes": ["The bands are r²SCAN's, corrected by a fit to HSE06's own levels at 40 k-points. Near the edges the fit misses a point that is left out of it by about 5 meV, on average.", "The bands have a gap of 6.84 eV, against a gap of 5.51 eV in r²SCAN with spin–orbit coupling.", "Within 0.3 eV of their top, the valence bands have maxima at Γ (one valley), at the zone-boundary point k = (0.5, −0.5, 0) (one valley, 0.02 eV lower), at the zone-boundary point k = (−0.5, 0.5, 0.5) (one valley, 0.17 eV lower), at the zone-boundary point k = (0, 0.5, −0.5) (one valley, in one spin–orbit branch, 0.18 eV lower) and further off at other points. Here k is in the reciprocal axes of the conventional cell. Valleys with a barrier of under 15 meV between them count as one. Where the coupling parts the spins, a valley that is named for a point may lie beside it.", "The values without an axis are for grains of all orientations side by side. In so low a symmetry the axes are the conductivity's principal ones, which are found anew at each doping and temperature. It can conduct under 5% as well along the third as it does at best, so the coefficient there is of little use."]}, "run_times": {"this_property": ["r²SCAN single point, 2 runs (38 atoms): 9 s (32 k-points) and 24 s (144 k-points) on 16 vCPUs (AMD EPYC).", "r²SCAN single point with band energies, 3 runs (38 atoms, 32 k-points): from 9 s (bands at 15 k-points) to 24 s (bands at 129 k-points) on 16 vCPUs (AMD EPYC), summing to 56 s.", "r²SCAN+SOC single point with band energies, 4 runs (38 atoms, 32 k-points): from 24 s (bands at 10 k-points) to 74 s (bands at 74 k-points) on 16 vCPUs (AMD EPYC), summing to 3.8 min.", "Gaussian-process model of a hybrid's correction to the bands, 3 runs: 1 to 2 s each on 4 vCPUs (Intel Xeon), summing to 5 s.", "HSE06+SOC single point with band energies, 2 runs (38 atoms, 18 k-points, light settings): 3.5 min (bands at 12 k-points) and 5.0 min (bands at 18 k-points) on 16 vCPUs (AMD EPYC).", "BoltzTraP2, band interpolation and Boltzmann transport (38 atoms, 32 bands, 179 irreducible k-points): 7 s on 4 vCPUs (Intel Xeon).", "BoltzTraP2, band interpolation and search for valleys (38 atoms, 32 bands, 179 irreducible k-points): 2 s on 4 vCPUs (Intel Xeon).", "Together these used 3.7 vCPU-hours."]}}